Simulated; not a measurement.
{"formula": "Ba2Sr3Ga2", "space_group": "C2/m", "property": "orbital make-up of the electronic states", "method": {"name": "r²SCAN, with Löwdin's projections of the states", "program": "our DFT code", "known_error": "In our tests on 61 crystals, our DFT code and VASP agreed within 0.05 eV on a centre and 1 point on a share nine times in ten, but another choice of orbitals often changes a share by 10 to 60% of itself, and typically moves a centre by 0.1 eV, or by 0.3 for an early metal's d and 0.7 for a metal's p."}, "notes": ["Our DFT code projects the states on free atoms' orbitals, made orthogonal by Löwdin's method, and our own script averages over energy, so counts and shares are approximate."], "caution": "Some of these results are doubtful; see the notes after them.", "values": {"filled_shells": null, "shares_at_the_fermi_level_percent": null}, "structure": {"cell": {"a": 14.972, "b": 4.295, "c": 10.389, "beta": 115.14}, "sites": [["Ba", "4i", 0.3359, 0, 0.1921], ["Sr", "2a", 0, 0, 0], ["Sr", "4i", 0.1248, 0, 0.4285], ["Ga", "4i", 0.3273, 0, 0.7772]], "relaxed_in": "r²SCAN", "starting_structure": "a calculated one from the Alexandria database"}, "ground_state": {"method": "r²SCAN", "program": "our DFT code", "energy_above_hull_meV_per_atom": 55, "magnetic_order": "ferromagnetic", "kind_of_order_is_decided_in_this_method": false}, "notes_on_the_results": {"notes": ["A run for this analysis departs from the ground state's: a moment differs by 0.16 μB. So one of the two isn't converged, or they are in different states. For that reason its figures, which follow, don't count as the crystal's values. Filled states per atom, of the shells that this analysis covers, with their centre, and in brackets their mean energies around the 10% and the 90% mark: Ba 5p, 6.0 electrons at −14.35 eV (−14.63 to −14.20); Ga 4s, 1.7 electrons at −5.51 eV (−5.92 to −3.68); Ga 4p, 3.3 electrons at −0.81 eV (−1.84 to −0.19). Energies are from the Fermi level, and states are counted down to −17 eV. A shell may have gaps between its marks, and a little weight in a distant band can pull either one far out.", "A run for this analysis departs from the ground state's: a moment differs by 0.16 μB. So one of the two isn't converged, or they are in different states. For that reason its figures, which follow, don't count as the crystal's values. States at the Fermi level, per eV and per atom of each element: Ba 5d 0.681, Sr 4d 0.434, Ga 4s 0.015 and Ga 4p 0.637. So the states there are 30% Ba 5d, 28% Sr 4d, 1% Ga 4s, 28% Ga 4p and 14% in other orbitals. The d shells of Ba and Sr are wide enough to take in part of their neighbours' states, so their shares can be too high. All the states, of both spins, per eV and atom: 0.657 at the Fermi level. Below it they average 1.086 over 0.3 eV and 0.848 over 1.5 eV, and above it 0.624 and 1.092. Within 1.5 eV of the Fermi level, and averaged over about 0.1 eV, that density is highest (1.46) at −0.35 eV, and stays above half of that from −0.72 to −0.03 eV. It is lowest (0.40) at −1.10 eV.", "The remaining notes are on the crystal's structure and ground state.", "The magnetic order is undecided, since a rougher run with opposed spins, which are slight within the atomic spheres, ended near or below parallel spins and wasn't followed up. DFT often gives a metal weak moments that the real one lacks, so this one's may not be real."]}, "run_times": {"this_property": ["Our DFT code, r²SCAN single point with density of states, 8 runs (7 atoms, 17×17×17 k-mesh for the density of states, spin-polarised): from 7.8 min (9×9×9 k-mesh) to 27 min (14×14×14 k-mesh) on 16 vCPUs (AMD EPYC), summing to 2.2 h.", "Of these, the runs added for the analysis of the shells (methods run: r²SCAN) used 16 vCPU-hours.", "Of these, the runs added for the analysis of the Fermi level (methods run: r²SCAN) used 18 vCPU-hours.", "A calculation may also rest on runs that weren't added for it."]}}